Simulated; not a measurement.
{"formula": "Sr6N3ClF2", "space_group": "P-3m1", "property": "refractive index and optical absorption", "method": {"name": "r²SCAN by independent particles, moved to HSE06's gap, without excitons, local fields, phonons or spin–orbit coupling", "program": "dft", "known_error": "In our tests on 54 crystals with direct gaps over 1.2 eV, it missed the refractive index measured below the gap by 3% on average, while Abbe numbers were about a quarter too high, and absorption near the edge was often only half the measured."}, "notes": ["The onsets share the error of HSE06's gap. In our tests on 150 semiconductors to which it gave 1 to 4 eV, HSE06 missed the measured gap by 0.3 eV on average, and was up to about 1 eV too narrow in ionic ones.", "The remaining notes are on the crystal's structure and ground state.", "The gap in r²SCAN is typically 20 to 30% too narrow, by our tests."], "structure": {"cell": {"a": 3.812, "c": 19.246}, "sites": [["Sr", "2c", 0, 0, 0.2445], ["Sr", "2d", "1/3", "2/3", 0.0705], ["Sr", "2d", "1/3", "2/3", 0.6144], ["N", "1a", 0, 0, 0], ["N", "2d", "1/3", "2/3", 0.3152], ["Cl", "1b", 0, 0, 0.5], ["F", "2d", "1/3", "2/3", 0.8424]], "relaxed_in": "r²SCAN", "starting_structure": "a calculated one, made by putting other elements into a structure from the Materials Project or the Crystallography Open Database and relaxing it with the learned potential PET-OMat"}, "values": {"refractive_index_at_long_wavelengths": 2.06, "electronic_permittivity": 4.26, "refractive_index_at_589_nm": 2.19, "refractive_index_at_589_nm_by_polarisation": {"across c": 2.19, "along c": 2.2}, "birefringence_at_long_wavelengths": 0.015, "birefringence_at_589_nm": 0.002, "abbe_number": 8.2, "onset_of_direct_absorption_at_1_per_μm_eV": 2.8, "onset_above_band_gap_eV": 0.15, "onset_of_direct_absorption_at_10_per_μm_eV": 3.21, "direct_absorption_at_589_nm_per_μm": 0, "efficiency_of_an_ideal_solar_cell_0.5_μm_thick_by_direct_absorption_percent": 6.7}, "ground_state": {"method": "r²SCAN", "program": "dft", "energy_above_hull_meV_per_atom": 3, "magnetic_order": "none"}, "notes_on_the_results": {"notes": ["Every transition is moved up by 0.62 eV, which makes the least direct gap 2.78 eV, as in HSE06. The band gap in HSE06 is 2.65 eV, and without phonons nothing is absorbed between the two.", "The transition across r²SCAN's least direct gap, at Γ, is allowed: its Kane energy 2|p|²/m is 2.15 eV, as a mean over polarisations (3.2 across c and 0.00 along c). That is summed over the 2 transitions within about 0.03 eV of the lowest.", "Some polarisation reaches 1 per μm at 2.79 eV, and at 2.90 eV all of them do, a spread of 0.12 eV. By axis, it is first reached at 2.79 eV across c and 2.90 eV along c.", "Up to 10 eV, the mean ε₂, smoothed by 0.1 eV, has peaks of 3.7 at 5.2 eV, 3.4 at 6.2 eV, 3.1 at 7.3 eV and 4.2 at 9.1 eV.", "Sunlight (AM1.5G) offers 4.5 mA/cm² above the band gap of 2.65 eV, of which a film 500 nm thick on a mirror, with no reflection at its front, absorbs 3.1 by direct transitions. With only the radiative loss of a perfect absorber with that gap, a film's efficiency would be 6.7%."]}, "run_times": {"this_property": ["HSE06 single point with band energies (12 atoms, 36 k-points, bands at 3 k-points): 13 s on 16 vCPUs (AMD EPYC).", "r²SCAN single point with independent-particle optics (12 atoms, 144 k-points, 125 bands, k·p interpolation between the k-points): 34 s on 4 vCPUs (AMD EPYC 9R45).", "r²SCAN single point with independent-particle optics (12 atoms, 144 k-points, 1 k-point for the optics, 50 empty bands): 11 s on 4 vCPUs (Intel Xeon 6975P-C).", "Together these used 6.5 vCPU-minutes."]}}